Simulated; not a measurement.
{"formula": "Zr5Si2P2", "space_group": "Cmce", "property": "plasma frequency and Fermi velocity", "method": {"name": "r²SCAN", "program": "The DFT code and BoltzTraP2 26.3.1", "known_error": "In our tests on 28 metals, its plasma frequencies missed the measured ones by 13% in the median and were mostly too high, most of all in the magnets Fe and FeSn, at 1.7 and 2.6 times the measured."}, "notes": ["BoltzTraP2 interpolated the bands from 1962 irreducible k-points. The sums over the Fermi surface are at 300 K, without spin–orbit coupling. The plasma frequency is Drude's, unscreened. All electrons are taken to have one mean free path λ, which isn't calculated. Correlations that make electrons heavier are left out."], "values": {"plasma_frequency_eV": 2.19, "rms_fermi_velocity_1e5_m_per_s": 3.49, "resistivity_times_mean_free_path_1e-16_ohm_m2": 37.8, "lowest_plasma_frequency_eV": 1.81, "highest_plasma_frequency_eV": 2.49, "resistivity_times_mean_free_path_along_best_axis_1e-16_ohm_m2": 30.9, "resistivity_times_mean_free_path_along_worst_axis_1e-16_ohm_m2": 52.6}, "structure": {"cell": {"a": 13.407, "b": 7.041, "c": 6.987}, "sites": [["Zr", "4a", 0, 0, 0], ["Zr", "16g", 0.1388, 0.1672, 0.3356], ["Si", "8f", 0, 0.125, 0.6245], ["P", "8d", 0.2005, 0, 0]], "relaxed_in": "r²SCAN", "starting_structure": "a calculated one from the Alexandria database"}, "ground_state": {"method": "r²SCAN", "program": "dft", "energy_above_hull_meV_per_atom": 0, "magnetic_order": "none"}, "notes_on_the_results": {"notes": ["The plasma frequency is 2.49 eV along a, 2.21 along b and 1.81 along c, with a root mean square of 2.19.", "The resistivity times λ is 30.9 × 10⁻¹⁶ Ω m² along a, 35.8 along b and 52.6 along c, with a harmonic mean of 37.8."]}, "run_times": {"this_property": ["r²SCAN single point with band energies, 10 runs (18 atoms, 128 k-points): from 11 s (bands at 58 k-points) to 1.8 min (bands at 981 k-points) on 16 vCPUs, summing to 8.6 min.", "BoltzTraP2, band interpolation and Boltzmann transport, 5 runs (18 atoms, 10 bands): from 3 s (58 irreducible k-points) to 22 s (1,962 irreducible k-points) on 4 vCPUs (AMD EPYC), summing to 37 s.", "Together these used 2.3 vCPU-hours."]}}